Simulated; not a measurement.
{"formula": "Ca2LaIr9", "space_group": "R-3m", "property": "optical response and colour of a metal", "method": {"name": "r²SCAN", "program": "dft", "known_error": "In our tests on 21 metals, its reflectance near 633 nm missed the measured one by 4 percentage points in the median, but by 19 to 28 in copper, TiN and AuAl₂, and in an earlier test by 38 in VN."}, "notes": ["The spectrum is that of independent particles, without local fields or spin–orbit coupling. The free electrons' damping isn't calculated, but taken as 0.1 eV. The transitions between bands are smeared by 0.1 eV, and their lifetimes, which would smooth peaks and dips, are left out.", "A reflectance is a flat surface's at normal incidence, and the colour is that of its mirror reflection in daylight. They and ε are means over polarisations. The film is free-standing and has that mean ε, and the sunlight is AM1.5G. The sphere is far smaller than the wavelength, and a value for a range is a mean over photon energy.", "r²SCAN misplaces the f levels of La, so the transitions from or to them are unreliable.", "The lowest plasmon is taken as the first energy at which ε₁ rises through zero with an ε₂ under 2, or under 5 if that zero is sharp. The strongest peak of energy loss can lie far higher. Over 8 eV ε₁ often grazes zero, so the plasmon can be many eV wide, and another zero could have counted. Its energy hasn't been tested against measurement."], "structure": {"cell": {"a": 5.343, "c": 25.991}, "sites": [["Ca", "6c", 0, 0, 0.1415], ["La", "3a", 0, 0, 0], ["Ir", "3b", 0, 0, 0.5], ["Ir", "6c", 0, 0, 0.3326], ["Ir", "18h", 0.1655, 0.8345, 0.4152]], "relaxed_in": "r²SCAN", "starting_structure": "a calculated one from the Alexandria database"}, "values": {"unscreened_plasma_energy_of_free_electrons_eV": 2.82, "least_unscreened_plasma_energy_over_polarisations_eV": 2.46, "polarisation_of_plasmon_and_onset": "across c", "lowest_plasmon_eV": 22.69, "interband_onset_eV": null, "reflectance_percent": {"450 nm": 64, "550 nm": 67, "633 nm": 68, "650 nm": 68}, "permittivity_at_633_nm": {"ε1": -11, "ε2": 33}, "interband_ε2": {"0.5 eV": 136, "0.75 eV": 73, "1 eV": 56, "1.25 eV": 45, "1.5 eV": 45, "2 eV": 32, "3 eV": 16, "5 eV": 8.2}, "plasmonic_quality_−ε1/ε2_at_633_nm": 0.34, "colour_CIELAB": {"L*": 85, "a*": 0, "b*": 3, "C*": 3}, "sunlight_absorbed_by_an_opaque_piece_percent": 32, "daylight_through_a_10_nm_film_percent": 15, "width_of_hyperbolic_range_eV": 0.0, "absorption_of_a_small_sphere_in_water_um2_per_um3": {"400 to 700 nm": 12, "700 to 1350 nm": 3.2}, "mean_interband_ε2_from_800_to_2500_nm": 64}, "ground_state": {"method": "r²SCAN", "program": "dft", "energy_above_hull_meV_per_atom": 43, "magnetic_order": "none"}, "notes_on_the_results": {"notes": ["The free electrons' plasma energy is 2.82 eV (3.0 across c and 2.5 along c). The plasmon is given for light polarised across c, where the crystal conducts best. That polarisation's ε₁ first rises through zero at 1.30 eV, but with an ε₂ of 41 that is too damped to count as a plasmon. The lowest zero that is sharp, or has little loss, is the plasmon at 22.69 eV.", "For light polarised across c, the ε₂ of the transitions between bands is already over 1 at 0.3 eV, the lowest energy that is looked at, so no onset is given. A clear window, in which it stays under 1 just above the plasmon, is looked for only where the plasmon lies under 5 eV.", "At 633 nm, depending on the polarisation, it reflects 66% across c and 72% along c, a contrast of 7 points by the unrounded values.", "The absorption of a small sphere of it in water has no strong, clear peak between 0.5 and 5 eV, but rises to 67 μm² per μm³ by 5 eV. The sphere's plasmon needs ε₁ near −3.5 and a small ε₂.", "From 1.31 eV to 1.43 eV, ε₁ is negative for one polarisation and positive for another. But to count as hyperbolic it has to be larger in size than ε₂ in both, and no such range is 0.05 eV wide. Within that stretch it comes nearest at 1.36 eV, where ε is 1.6 + 42i across c and −5.4 + 51i along c."]}, "run_times": {"this_property": ["r²SCAN single point with independent-particle optics (12 atoms, 256 k-points, 223 bands, k·p interpolation between the k-points): 3.3 min on 4 vCPUs (Intel Xeon)."]}}